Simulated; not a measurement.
{"formula": "FeCo2CuN", "space_group": "P4/mmm", "property": "magnetocrystalline anisotropy and orbital moments", "method": {"name": "r²SCAN with spin–orbit coupling, in the projected form, by second variation, summed by tetrahedra, without the spins' canting", "program": "dft", "known_error": "On 20 ferromagnetic metals in our tests, given their measured structures and orders, it had the measured easy direction for 16 and the anisotropy constant within a factor of two for 10, but another order can reverse its sign. r²SCAN has no unique form for spins that can tilt. On 60 random magnets with small cells, in the DFT code but with smearing, older PAW data and coarser k-meshes, the spin–orbit part in its multicollinear form, which we trust less, differed from the projected form's by a median of 21%, and had the other sign for 6."}, "notes": ["The anisotropy is for 0 K, and includes the dipolar energy. We haven't tested the orbital moments against measurements.", "The remaining notes are on the crystal's structure and ground state.", "r²SCAN can give a metal moments that are too large, or that the real one lacks, and can choose the wrong order.", "r²SCAN puts the magnetic metals Cr, Fe and Co too low in energy beside many of their compounds, so this crystal's energy above the hull may be too high."], "structure": {"cell": {"a": 3.715, "c": 3.795}, "sites": [["Fe", "1a", 0, 0, 0], ["Co", "2e", 0, 0.5, 0.5], ["Cu", "1c", 0.5, 0.5, 0], ["N", "1b", 0, 0, 0.5]], "relaxed_in": "r²SCAN", "starting_structure": "a calculated one from the Alexandria database"}, "values": {"anisotropy_constant_MJ_per_m3": -1.72, "anisotropy_energy_meV_per_magnetic_atom": -0.19, "easy_plane_at_right_angles_to": "c", "direction_is_clear_of_the_k_point_error": true, "field_that_turns_it_out_of_the_plane_T": 3.3, "spin_magnetisation_T": 1.3, "orbital_moments_μB": {"spins along c": {"Fe": 0.072, "Co": 0.036, "Cu": 0.007, "N": 0.004}, "spins along a": {"Fe": 0.051, "Co": 0.065, "Cu": 0.006, "N": 0.003}}}, "ground_state": {"method": "r²SCAN", "program": "dft", "energy_above_hull_meV_per_atom": 108, "magnetic_order": "ferromagnetic"}, "notes_on_the_results": {"notes": ["Spin–orbit coupling is added to the collinear state by second variation. In r²SCAN the spin moments within atomic spheres are Fe 2.57, Co 1.49, Cu 0.05, N 0.09 μB. The magnetic atoms are taken to be those of Fe and Co.", "The spins lie in the plane at right angles to c. Along c they cost 0.188 meV per magnetic atom more, so K = −1.72 MJ/m³, to within about 0.05 from the k-points and how they are summed.", "In meV per magnetic atom, the energy along a less that along c is made of −0.191 from spin–orbit coupling in second variation with smearing, −0.008 from removing the smearing and +0.011 from the dipolar fields between the atoms (without a sample's shape). Half the change in each element's spin–orbit energy is Fe −0.119, Co −0.073, Cu +0.000, N +0.000. That splits what two elements cause together equally between them, and would add up to the first part if second order were exact.", "Orbital moments are means over a site's atoms, projected on orthogonalised (Löwdin) atomic orbitals, in second variation, and positive where parallel to the atom's spin.", "As a magnet it has no easy axis, and so no magnetic hardness.", "The dipolar part is summed over the spin density of the run without spin–orbit coupling. It leaves out each atom's field on itself, taking an atom to be all the points that lie nearest to it. With touching spheres as the atoms, it would be +0.008 meV per magnetic atom, in place of +0.011.", "In its projected form, r²SCAN sees the spin density only along the direction that is being tested, so a tilt of the spins away from that direction has no exchange field. Symmetry lets the spins cant when they lie along some of these directions. The projected form leaves out the energy of that canting, which can exceed the whole anisotropy, and reverse its sign.", "The finest k-mesh has 5,488 points. The directions' energies are summed on it by tetrahedra, which have no smearing but converge more slowly with the k-mesh. The density, the spin and orbital moments and the elements' shares have a Gaussian smearing of 0.1 eV. The PAW data and the cutoff, of 561 eV, are the defaults of the DFT code."]}, "run_times": {"this_property": ["r²SCAN single point (5 atoms, 686 k-points, spin-polarised): 32 s on 4 vCPUs (Intel Xeon).", "NumPy and SciPy, dipolar sum over the spin density: 6 s on 4 vCPUs (Intel Xeon).", "r²SCAN single point with force-theorem magnetic anisotropy, continued from the converged state (5 atoms, 686 k-points, 5,488-point k-mesh for the non-self-consistent bands, spin-polarised): 3.5 min on 4 vCPUs (Intel Xeon).", "Together these used 17 vCPU-minutes."]}}